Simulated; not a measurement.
{"formula": "GdZnInTe3", "space_group": "Cmcm", "property": "Mössbauer parameters", "of": {"nucleus": "155Gd"}, "method": {"name": "r²SCAN+rVV10", "program": "dft", "known_error": "In our tests its isomer shifts missed 17 measured ones by 0.02 mm/s on average, of a range of 0.7."}, "notes": ["The parameters are for atoms at rest. Velocities are for the γ ray of 86.5 keV. The coupling is eQVzz, for the ground level's tabulated quadrupole moment Q of +1270 mb (Stone, IAEA, INDC(NDS)-0833, 2021).", "The isomer shift is against a source in SmPd₃, from the density at the nucleus by a straight line that is fitted to the measured shifts of 17 sites. Thirteen of those sites are in closely related silicides, and none is in an oxide. In our tests on three metals, Vzz was 0.4 to 1.6 times the measured one.", "Spin–orbit coupling is left out, which can move the gradients at and beside Gd, In and Te. In our tests it moved some heavy elements' by next to nothing, and Bi's in Bi₂Se₃ by over half.", "The gradients are those of the magnetic state, whose order, uneven filling of the orbitals or slight distortion can give a site a gradient or an asymmetry that the structure's symmetry forbids.", "The remaining notes are on the crystal's structure and ground state.", "Without spin–orbit coupling, a narrow gap in r²SCAN+rVV10 of a compound of Sb, Te, Hg or Tl can be too wide as well as too narrow.", "r²SCAN+rVV10 can choose the wrong magnetic order, or give one to a crystal that really has none."], "structure": {"cell": {"a": 4.328, "b": 15.018, "c": 11.516}, "sites": [["Gd", "4a", 0, 0, 0], ["Zn", "4c", 0, 0.4657, 0.25], ["In", "4c", 0, 0.7566, 0.25], ["Te", "4c", 0, 0.0763, 0.25], ["Te", "8f", 0, 0.3612, 0.0649]], "relaxed_in": "r²SCAN+rVV10", "starting_structure": "a calculated one from the Open Quantum Materials Database"}, "values": {"sites": {"Gd": {"isomer_shift_mm_per_s": 0.54, "quadrupole_coupling_mm_per_s": 1.97, "Vzz_1e21_V_per_m2": 4.47, "asymmetry": 0.51, "Vzz_axis": "at 17° to its shortest bond (to Te)"}}}, "ground_state": {"method": "r²SCAN+rVV10", "program": "dft", "energy_above_hull_meV_per_atom": 38, "magnetic_order": "antiferromagnetic"}, "notes_on_the_results": {"notes": ["No hyperfine field is given, since in our tests at Eu and Gd its contact part was 3 to 8 times the whole measured field."]}, "run_times": {"this_property": ["r²SCAN+rVV10 single point with electric field gradients (24 atoms, 72 k-points, spin-polarised): 87 s on 16 vCPUs (Intel Xeon)."]}}